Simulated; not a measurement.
{"compound": "Rh(C5Me5)(cod)", "formula": "C18H27Rh", "g_per_mol": 346.3, "ligands_with_charges_guessed_from_their_bond_lengths": {"C5Me5": "Cc1c(C)c(C)[c-](C)c1C, bound by 5 C in the start", "cod": "C1CC=CCCC=C1, bound by 4 C in the start"}, "crystal": "This packing is hypothetical. The start is the measured structure of Co(C5Me5)(cod) (at 150 K, Fernando Hung-Low et al., 2012, doi:10.1039/c1cc15458c; COD 7107159), with its Co replaced by Rh. A real crystal of the compound, if there is one, may pack or join in another way, which would probably make it less volatile. As it's used here, it's in P2_1/c and is made of molecules, with 4 C18H27Rh in a primitive cell.", "method": "Plane-wave PAW DFT in VASP 6.6.1, at 520 eV, without spin–orbit coupling. rev-vdW-DF2 relaxed the crystal, with its cell and in its starting symmetry unless a mode at Γ proved clearly unstable, and the free molecule. r²SCAN-D4, r²SCAN+rVV10 and, in all but the dearest crystals, PBE0-D4 are single points on those structures. The compound is taken to stay this crystal and to evaporate whole: melting, other crystal forms, the loss of a ligand and decomposition weren't calculated, so a value doesn't show that it can be sublimed. Each molecule is in a cube that keeps it over 9 Å from its images, with a dipole correction. The crystal's k-mesh is 2×2×2 for its energies, in a primitive cell of 9.4×12.6×14.1 Å, and repeats over at least 10.5 Å for its relaxation. PBE0's exact exchange is cut off at 7 Å in both phases. No larger or smaller molecule was tried in the vapour. Every method shares rev-vdW-DF2's harmonic vibrations. The crystal has no thermal expansion or disorder, which overstates the entropy of sublimation and the pressure. The gas is ideal, with one conformer and any mirror image. Above its melting point the real pressure is the liquid's, which is lower. The vibrations come from finite differences, of 0.007 Å in the gas and 0.015 Å in the crystal, in a cell of 368 atoms at one k-point, with Phonopy and no dipole–dipole correction. Imaginary modes count as real, and none as under 8 cm⁻¹. By our own approximation, each group that can turn has a weak further spring, so that its entropy tends to a free rotor's and doesn't grow without limit.", "known_errors": ["In a check against measurements, rev-vdW-DF2 met our marks for enthalpies and temperatures, but missed our mark for changes between like compounds. They're mostly halides, carbonyls, cyclopentadienyls and β-diketonates, with no amide or alkoxide. Some vibrations, single points and gases' shapes were redone after its first scores.", "On 69 measured crystals the enthalpy's mean error was 13% in rev-vdW-DF2, 13% in r²SCAN-D4, 19% in r²SCAN+rVV10 and 11% in PBE0-D4, with biases of +8%, +3%, +17% and +3%. Part of that is the measurements', as two of one compound differ by 13% on average, in the 39 that have several. In rev-vdW-DF2 the change between 92 like pairs was off by 14 kJ/mol (81% of its mean size), with the right sign in 40 of the 53 changes of 10 kJ/mol or more.", "On 29, the kelvins at which a measured pressure is reached were off by 8%, 12%, 8% and 12%, in that order of methods, and the pressures by a mean 1.0, 1.6, 1.0 and 1.7 powers of ten. For the 16 metal-organics, hypothetical packings included, log10 of the calculated pressure over the measured one averaged +1.2, +1.9, +0.1 and +2.4, and 9 M(acac)3's entropies of sublimation were 12 to 20% too high, which r²SCAN+rVV10's high enthalpies offset.", "Hypothetical packings were off by 24% in 25 enthalpies and 15% in 6 temperatures, in rev-vdW-DF2. The worst temperature, ZrBr4's, was off by -44%.", "A second DFT program, our DFT code, repeated 44 early crystals' static energies on the same structures. It differed by a mean 1.5% in r²SCAN+rVV10, but was always lower in rev-vdW-DF2: by 4 to 7% for compounds with carbon, and by up to 18% for halides.", "In small crystals, 680 eV (six tested) or finer grids (five) moved the static energies by 0.6% at most. Another 3 Å on the least vacuum and the mesh's least repeat (eleven) moved them by up to 0.3%, or 2% in SbI3. A larger cell for the vibrations moved six crystals' entropies by up to 1.6%, and their lowest optical modes by up to 7%, but in 39 whose first cell had forces of over 0.04 eV/Å it moved the entropy by up to 6%, and in 17 of those a low mode by 10 to 58%. ", "For a random 30 early molecules of over 35 atoms, a longer search of the gas's shapes, from another seed, gained at most 0.6 kJ/mol (0.3% of the static energy). "], "spin": {"net_unpaired_electrons": "0", "about": "No other spin of the crystal's own molecule was calculated."}, "sublimation": [{"change": "Rh(C5Me5)(cod), crystal → Rh(C5Me5)(cod), gas", "static_energy_kJ_per_mol": {"rev-vdW-DF2": 111.7, "r²SCAN-D4": 101.9, "r²SCAN+rVV10": 117.0, "PBE0-D4": 96.9, "range": "20.1 kJ/mol, 19% of their mean size"}, "enthalpy_at_298_K_kJ_per_mol": {"rev-vdW-DF2": 106.7, "r²SCAN-D4": 96.9, "r²SCAN+rVV10": 112.0, "PBE0-D4": 91.9, "range": "20.1 kJ/mol, 20% of their mean size"}, "entropy_at_298_K_and_1_bar_J_per_mol_K": 219, "zero_point_change_kJ_per_mol": -2.4}], "vapour_pressure_over_the_crystal": {"°C": [25, 75, 125, 175], "log10_Pa": {"r²SCAN-D4": [-0.6, 1.9, 3.7, 5.1], "r²SCAN+rVV10": [-3.2, 1.7, 3.3], "PBE0-D4": [0.3, 2.6, 4.3, 5.6]}, "K_at_which_it_is_133_Pa_(1_Torr)": {"rev-vdW-DF2": 391, "r²SCAN-D4": 355, "r²SCAN+rVV10": 410, "PBE0-D4": 336, "range": "74 K, 20% of their mean size"}}, "parts_of_the_first_static_energy_kJ_per_mol": {"parting_the_rigid_molecules_in_rev-vdW-DF2": 114.4, "their_relaxing_in_the_gas_in_rev-vdW-DF2": -2.7, "the_D4_term_of_r²SCAN-D4": 71.5, "the_D4_term_of_PBE0-D4": 111.6}, "in_rev-vdW-DF2": {"mean_bonds_Å": {"relaxed_crystal": {"Rh–C": 2.192}, "gas": {"Rh–C": 2.192}}, "crystal": {"density_g_per_cm3": 1.492, "short_contacts_between_molecules_Å": {"C···H": 2.62, "H···H": 2.17, "C···C": 3.37}, "lowest_optical_modes_at_Γ_cm-1": "32 33 35 36 37 41 42 43 45 45 45 52", "space_group": "P2_1/c", "hall_symbol": "-P 2ybc", "cell_Å_and_degrees": [12.566, 9.375, 14.075, 90.0, 111.617, 90.0], "fractional_sites": "Rh 0.2459 0.8432 0.1652; C 0.4809 0.8733 0.1048; C 0.2725 0.0943 0.0064; C 0.5076 0.8214 0.3351; C 0.1858 0.1922 0.1828; C 0.3345 0.0277 0.3882; C 0.1269 0.6572 0.9826; C 0.0147 0.7069 0.1460; C 0.1789 0.5471 0.0679; C 0.1048 0.6411 0.2427; C 0.1121 0.8018 0.0244; C 0.0643 0.8259 0.1008; C 0.2617 0.6182 0.1645; C 0.2263 0.6609 0.2460; C 0.4069 0.9378 0.1558; C 0.3153 0.0371 0.1131; C 0.4189 0.9140 0.2608; C 0.2750 0.0812 0.1933; C 0.3407 0.0080 0.2849; H 0.4379 0.8732 0.0210; H 0.5039 0.7623 0.1300; H 0.5622 0.9330 0.1235; H 0.3209 0.1900 0.0004; H 0.1818 0.1254 0.9812; H 0.2804 0.0151 0.9515; H 0.5891 0.8798 0.3716; H 0.5266 0.7269 0.2977; H 0.4802 0.7839 0.3967; H 0.1371 0.1678 0.2318; H 0.1242 0.2005 0.1036; H 0.2253 0.2985 0.2054; H 0.3983 0.1065 0.4341; H 0.3519 0.9274 0.4323; H 0.2494 0.0658 0.3824; H 0.0452 0.6184 0.9245; H 0.1858 0.6715 0.9413; H 0.9437 0.7508 0.1653; H 0.9759 0.6245 0.0875; H 0.2237 0.4635 0.0419; H 0.1112 0.4911 0.0855; H 0.0862 0.5264 0.2499; H 0.0990 0.6942 0.3103; H 0.1056 0.8904 0.9714; H 0.0273 0.9320 0.1010; H 0.3525 0.5907 0.1850; H 0.2921 0.6611 0.3237"}, "gas": {"Rh(C5Me5)(cod)": {"search": "The learned potential OrbMol-v2 relaxed 16 shaken starts, with any groups turned, and no other isomer tried. DFT relaxed the shape that it has in the crystal's start, and the potential's lowest. The second ended lower, by 0.3 kJ/mol. One ring was then turned halfway to its next atom and it was relaxed again, which gained under 0.3 kJ/mol, if anything.", "ligand_atoms_at_bonding_distance": "Rh has 9 C", "dipole_D": 1.54, "symmetry_within_0.3_Å": {"symmetry_number": 1, "is_chiral": true}, "lowest_modes_cm-1": "12 67 97 119 126 129 132 139 140 153 156 164", "structure_Å": "Rh 0.130 -0.015 0.003; C -1.959 -2.663 0.003; C -1.852 -0.768 2.591; C -1.806 -0.757 -2.573; C -1.811 2.252 1.629; C -1.808 2.266 -1.589; C 2.460 -1.723 0.918; C 2.853 1.342 0.522; C 2.762 -1.513 -0.576; C 2.525 1.572 -0.964; C 1.510 -0.672 1.464; C 1.666 0.735 1.268; C 1.591 -0.843 -1.292; C 1.507 0.572 -1.484; C -1.799 -1.175 0.010; C -1.754 -0.324 1.165; C -1.730 -0.316 -1.144; C -1.758 1.062 0.725; C -1.751 1.068 -0.695; H -1.476 -3.117 -0.875; H -3.025 -2.956 -0.019; H -1.511 -3.121 0.898; H -2.903 -0.770 2.932; H -1.293 -0.101 3.265; H -1.459 -1.786 2.726; H -2.851 -0.760 -2.932; H -1.412 -1.776 -2.702; H -1.235 -0.091 -3.237; H -1.215 2.095 2.541; H -2.847 2.463 1.952; H -1.427 3.155 1.133; H -1.418 3.164 -1.088; H -2.846 2.483 -1.900; H -1.220 2.116 -2.507; H 3.397 -1.762 1.513; H 1.974 -2.705 1.050; H 3.130 2.300 0.992; H 3.735 0.690 0.633; H 2.973 -2.485 -1.051; H 3.675 -0.910 -0.711; H 3.446 1.565 -1.583; H 2.086 2.577 -1.081; H 0.974 -0.986 2.369; H 1.216 1.387 2.028; H 1.092 -1.467 -2.045; H 0.965 0.915 -2.376"}}}, "doubts": ["Some of these results are doubtful; see the notes after them."], "notes_on_the_results": {"doubts": ["Free Rh(C5Me5)(cod) has 1 mode under 15 cm⁻¹ in size. Unless it's only a group's turning, such a mode swings too far in the harmonic model, and each may overstate the pressure two to four times."]}, "run_times": ["r²SCAN single point on a molecule, to choose its spin, in VASP (46 atoms): 86 s on 16 vCPUs (AMD EPYC).", "rev-vdW-DF2 relaxation of a crystal and its cell in VASP (184 atoms): 2,049 s on 16 vCPUs (AMD EPYC).", "rev-vdW-DF2 force constants of a crystal by finite differences in VASP, 23 runs (368 atoms): 1,904 to 3,791 s each on 32 vCPUs (AMD EPYC, Intel Xeon).", "phonons and free energies from the force constants, in Phonopy (184 atoms): 11 s on 4 vCPUs (Intel Xeon).", "single points on a crystal, up to r²SCAN+rVV10, in VASP (184 atoms): 888 s on 16 vCPUs (AMD EPYC).", "single points on a crystal, up to PBE0, in VASP (184 atoms): 6,160 s on 32 vCPUs (AMD EPYC).", "rev-vdW-DF2 single point on a molecule in its crystal's shape, in VASP (46 atoms): 123 s on 16 vCPUs (AMD EPYC).", "a search of a molecule's shapes, with the learned potential OrbMol-v2 (46 atoms): 139 s on 8 vCPUs (AMD EPYC).", "rev-vdW-DF2 relaxation of a molecule in VASP, 3 runs (46 atoms): 621 to 973 s each on 16 vCPUs (AMD EPYC).", "rev-vdW-DF2 force constants of a molecule by finite differences in VASP, 7 runs (46 atoms): 1,184 to 2,265 s each on 16 vCPUs (AMD EPYC).", "single points on a molecule, up to r²SCAN+rVV10, in VASP (46 atoms): 388 s on 16 vCPUs (AMD EPYC).", "single points on a molecule, up to PBE0, in VASP (46 atoms): 233 s on 16 vCPUs (AMD EPYC)."]}